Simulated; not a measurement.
{"formula": "Ba2Sr(PO4)2", "space_group": "R-3m", "property": "lattice thermal conductivity", "of": {"temperature_K": 300}, "method": {"name": "harmonic phonons by finite displacements in r²SCAN", "program": "Our DFT code for the forces and phonopy 4.13 for the interpolation, with our own scripts for the force constants and sums", "known_error": "In our tests of r²SCAN, 11 of 136 crystals with a measured structure had an imaginary mode, and in 7 crystals whose lowest mode was at 20i to 73i cm⁻¹, VASP's lay within 9 cm⁻¹ of it."}, "notes": ["Wavevectors q are in the reciprocal axes of the conventional cell.", "The remaining notes are on the crystal's structure and ground state.", "The gap in r²SCAN is typically 20 to 30% too narrow, by our tests."], "caution": "Some of these results are doubtful; see the notes after them.", "values": {"conductivity_W_per_m_K": null}, "structure": {"cell": {"a": 5.547, "c": 20.773}, "sites": [["Ba", "6c", 0, 0, 0.2072], ["Sr", "3a", 0, 0, 0], ["P", "6c", 0, 0, 0.4035], ["O", "6c", 0, 0, 0.33], ["O", "18h", 0.1521, 0.8479, 0.5712]], "relaxed_in": "r²SCAN", "starting_structure": "a calculated one from the Materials Project"}, "ground_state": {"method": "r²SCAN", "program": "our DFT code", "energy_above_hull_meV_per_atom": 9, "magnetic_order": "none"}, "notes_on_the_results": {"notes": ["No conductivity was calculated, since the Boltzmann equation needs every phonon to be real.", "There are imaginary modes at 1 of the 4 wavevectors that were calculated. The lowest calculated mode is 31i cm⁻¹ at q = (0, 0, 3/2). It has 49% of its kinetic energy on Sr and 49% on O, and moves the atoms mostly perpendicular to c. O moves furthest. So the crystal would distort at 0 K, unless zero-point motion prevents it. Heat can make such a structure stable, which harmonic phonons can't show."]}, "run_times": {"this_property": ["Our DFT code, r²SCAN single point, 13 runs (13 atoms, 4×4×4 k-mesh): 8 to 17 s each on 4 vCPUs (AMD EPYC), summing to 3.3 min.", "Our DFT code, r²SCAN single point, 32 runs (26 atoms, 32 k-points): 8 to 12 s each on 16 vCPUs (AMD EPYC), summing to 5.4 min.", "Our DFT code, r²SCAN DFPT permittivity and Born charges with their ground state (13 atoms, 4×4×4 k-mesh, further k-points of its own for the field's response): 9 s on 16 vCPUs (AMD EPYC).", "phonopy, phonon spectrum and thermal properties from given force constants (13 atoms): 3 s on 4 vCPUs (AMD EPYC).", "phonopy, phonon density of states from given force constants (13 atoms): 2 s on 4 vCPUs (AMD EPYC).", "Together these used 1.7 vCPU-hours."]}}